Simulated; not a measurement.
{"formula": "Ti2Au6In", "space_group": "C2/m", "property": "Mössbauer parameters", "of": {"nucleus": "197Au"}, "method": {"name": "r²SCAN", "program": "dft", "known_error": "Those of linear gold(I) were 11 to 38% too small, and those of square-planar gold(III) up to 1.9 mm/s off, most of all where the measured one is near zero."}, "notes": ["Spin–orbit coupling is left out, which can move the gradients at and beside Au and In. In our tests it moved some heavy elements' by next to nothing, and Bi's in Bi₂Se₃ by over half.", "Where the asymmetry is near 1, the signs and Vzz's axis say little.", "The line was fitted to shifts from −1.47 to +2.45 mm/s, so one outside that range may be further off."], "structure": {"cell": {"a": 4.903, "b": 15.008, "c": 4.931, "beta": 119.58}, "sites": [["Ti", "4g", 0, 0.1644, 0], ["Au", "4i", 0.3286, 0, 0.1677], ["Au", "8j", 0.1617, 0.3303, 0.3272], ["In", "2c", 0, 0, 0.5]], "relaxed_in": "r²SCAN", "starting_structure": "a calculated one from the Alexandria database"}, "values": {"sites": {"Au1": {"isomer_shift_mm_per_s": null, "quadrupole_splitting_mm_per_s": -1.24, "Vzz_1e21_V_per_m2": -10.5, "asymmetry": 0.83, "Vzz_axis": "along its bonds to Au and In"}, "Au2": {"isomer_shift_mm_per_s": null, "quadrupole_splitting_mm_per_s": -1.09, "Vzz_1e21_V_per_m2": -9.47, "asymmetry": 0.74, "Vzz_axis": "at 16° to its shortest bond (to Au)"}}}, "ground_state": {"method": "r²SCAN", "program": "dft", "energy_above_hull_meV_per_atom": 55, "magnetic_order": "none"}, "notes_on_the_results": {"notes": ["The parameters are for atoms at rest. Velocities are for the γ ray of 77.3 keV. The splitting has the sign of eQVzz, for the ground level's tabulated quadrupole moment Q of +547 mb (Stone, IAEA, INDC(NDS)-0833, 2021). A site's number counts its element's sites in the structure's order.", "At Au1 the isomer shift comes out as +2.32 mm/s.", "At Au2 the isomer shift comes out as +3.05 mm/s.", "By Löwdin's projections in the DFT code, Au1's d orbitals hold 9.66 electrons, and dxy + dx²−y² − (dxz + dyz)/2 − dz² is +0.03, with z along the axis of Vzz; Au2's d orbitals hold 9.63 electrons, and dxy + dx²−y² − (dxz + dyz)/2 − dz² is +0.03, with z along the axis of Vzz. These counts move charge from anions to cations, so they compare only between sites with like neighbours, and to about 0.03 electron. A positive imbalance makes Vzz more positive, but uneven p orbitals, which aren't counted, often outweigh it.", "The isomer shift is against a source in Pt, from the density at the nucleus by a straight line that is fitted to the measured shifts of 12 sites. It misses those by nearly a fifth of their range, so the shift isn't given as a value."]}, "run_times": {"this_property": ["r²SCAN single point with electric field gradients (9 atoms, 3,024 k-points): 64 s on 16 vCPUs (Intel Xeon).", "r²SCAN single point with electric field gradients on a coarser k-mesh as a check (9 atoms, 1,404 k-points): 31 s on 16 vCPUs (Intel Xeon).", "r²SCAN single point (9 atoms, 600 k-points): 13 s on 16 vCPUs (AMD EPYC).", "Together these used 29 vCPU-minutes."]}}